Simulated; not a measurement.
{"formula": "Mg4IrAu3", "space_group": "P4/mmm", "property": "Bader charges", "method": {"name": "r²SCAN, with Bader's analysis of the density", "program": "our DFT code", "known_error": "In our tests on over 100 crystals, our DFT code's and VASP's mean charges of an element differed by 0.01 e in the median, and by about 0.3 e at most, in perchlorates, where our DFT code's match a calculation with all the electrons."}, "notes": ["Sites are numbered by element in the order of the structure's list, and are given only where an element's atoms differ by 0.05 e or more.", "A Bader charge is not an oxidation state: in a salt it's usually smaller, and in an alloy it also counts how the atoms share the space.", "Our own script averages the atoms' charges, and gives any maximum of the density on a bond between two like atoms of a non-metal or metalloid to those atoms.", "Electrons between the atoms, as in an electride, count as an atom's unless the density has a maximum there.", "The values leave out spin–orbit coupling."], "structure": {"cell": {"a": 3.209, "c": 12.993}, "sites": [["Mg", "2g", 0, 0, 0.1112], ["Mg", "2g", 0, 0, 0.37], ["Ir", "1c", 0.5, 0.5, 0], ["Au", "1d", 0.5, 0.5, 0.5], ["Au", "2h", 0.5, 0.5, 0.2401]], "relaxed_in": "r²SCAN", "starting_structure": "a calculated one from the Alexandria database"}, "values": {"mean_charges_e": {"Mg": 1.62, "Ir": -1.93, "Au": -1.52}, "charges_of_unlike_sites_e": {"Au1": -1.59, "Au2": -1.48}, "mean_basin_volumes_Å3": {"Mg": 5.4, "Ir": 27.2, "Au": 28.3}}, "ground_state": {"method": "r²SCAN", "program": "our DFT code", "energy_above_hull_meV_per_atom": 6, "magnetic_order": "none"}, "run_times": {"this_property": ["Our DFT code, r²SCAN single point with Bader charges (8 atoms, 676 k-points): 21 s on 4 vCPUs (AMD EPYC)."]}}